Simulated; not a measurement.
{"formula": "Cu12Ga3Ge", "space_group": "P4/mmm", "property": "relaxed structure and formation energy", "method": {"name": "r²SCAN", "program": "dft", "known_error": "On alloys and other crystals with few anions or none in our tests, it missed measured formation enthalpies by 0.05 eV per atom and volumes by 1.5% on average. Its competing phases and elements may have used any of our builds. Put on one zero, their energies agreed within 0.13 meV per atom in nine of ten, but about one magnetic run in fifty ended in another state."}, "notes": ["A learned potential took the relaxation's first steps, and DFT finished it. No distortion of lower symmetry was looked for, except any that an order of spins or orbitals brings, so the crystal may be unstable against one.", "The hull is built from a list of measured and predicted phases of these elements, in the same method. Most of those were relaxed by a learned potential and then loosely by DFT, which in a few left the potential's cell as it was.", "In our tests the cohesive energies of 22 transition metals missed by 0.4 eV per atom on average, and a compound carries its elements' errors in proportion.", "The states at the Fermi level are averaged over about 0.1 eV.", "A label such as Cu1 counts that element's sites, in the structure's order.", "The formation energy is relative to fcc Cu, α-Ga and diamond Ge.", "Our list of phases has no other structure of this formula, so none was compared."], "structure": {"cell": {"a": 3.655, "c": 14.604}, "sites": [["Cu", "1a", 0, 0, 0], ["Cu", "1b", 0, 0, 0.5], ["Cu", "2g", 0, 0, 0.2501], ["Cu", "4i", 0, 0.5, 0.1248], ["Cu", "4i", 0, 0.5, 0.3746], ["Ga", "1c", 0.5, 0.5, 0], ["Ga", "2h", 0.5, 0.5, 0.2493], ["Ge", "1d", 0.5, 0.5, 0.5]], "relaxed_in": "r²SCAN", "before_relaxation": {"source": "a calculated one from the Alexandria database", "space_group": "P4/mmm", "cell": {"a": 3.719, "c": 14.67}, "sites": [["Cu", "1a", 0, 0, 0], ["Cu", "1b", 0, 0, 0.5], ["Cu", "2g", 0, 0, 0.2503], ["Cu", "4i", 0, 0.5, 0.125], ["Cu", "4i", 0, 0.5, 0.3749], ["Ga", "1c", 0.5, 0.5, 0], ["Ga", "2h", 0.5, 0.5, 0.2499], ["Ge", "1d", 0.5, 0.5, 0.5]]}}, "values": {"formation_energy_eV_per_atom": -0.062, "energy_above_hull_meV_per_atom": 20, "cohesive_energy_eV_per_atom": 3.76, "band_gap_eV": 0.0, "states_at_fermi_level_per_eV_per_atom": 0.29, "unenhanced_sommerfeld_coefficient_mJ_per_K2_per_mol_of_atoms": 0.69, "density_g_per_cm3": 8.89, "volume_Å3_per_atom": 12.19, "magnetic_order": "none", "dimensions_of_bonding": 3, "is_polar": false, "nearest_neighbours_Å": {"Cu–Cu": 2.58, "Cu–Ga": 2.58, "Cu–Ge": 2.58}, "neighbours": {"Cu1, Cu3 and Cu4": "8 Cu at 2.58 to 2.59 Å and 4 Ga at 2.58 Å [cuboctahedron]", "Cu2": "4 Ge at 2.58 Å and 8 Cu at 2.59 Å [cuboctahedron]", "Cu5": "8 Cu (6 at 2.58 and 2 at 2.59 Å), 2 Ga at 2.59 Å and 2 Ge at 2.59 Å [cuboctahedron]", "Ga1 and Ga2": "12 Cu at 2.58 to 2.59 Å [cuboctahedron]", "Ge": "12 Cu (4 at 2.58 and 8 at 2.59 Å) [cuboctahedron]"}, "shortest_distances_of_other_pairs_Å": {"Ga–Ga": 3.64, "Ge–Ge": 3.65, "Ga–Ge": 3.66}, "lowest_mixture_of_other_formulas": [{"formula": "Cu4Ga", "space_group": "Pnma", "share_of_atoms": 0.938, "formation_energy_eV_per_atom": -0.087, "structure_is_by_analogy": true}, {"formula": "Ge", "share_of_atoms": 0.062}], "energy_above_that_mixture_meV_per_atom": 20}, "notes_on_the_results": {"notes": ["The relaxed crystal is itself among the listed phases, one from Alexandria.", "No lower state came from starting with parallel spins."]}, "run_times": {"relaxation_and_ground_state": ["The learned potential PET-MAD, first guess at the structure, which DFT may not use (16 atoms): 15 s on 4 vCPUs (AMD EPYC).", "r²SCAN single point, 5 runs (16 atoms): from 8 s (50 k-points, spin-polarised) to 61 s (1,176 k-points) on 4 vCPUs, summing to 1.9 min.", "r²SCAN relaxation (16 atoms, 196 k-points, 5 steps): 34 s on 4 vCPUs (Intel Xeon).", "r²SCAN relaxation (16 atoms, 1,176 k-points, 5 steps): 20 s on 16 vCPUs (AMD EPYC).", "r²SCAN single point with band energies (16 atoms, 256 k-points, bands at 130 k-points): 66 s on 4 vCPUs (Intel Xeon 6975P-C).", "Together these used 21 vCPU-minutes."]}}